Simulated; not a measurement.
{"formula": "MnC4H4O4·4H2O", "space_group": "P-1", "property": "effective masses", "method": {"name": "r²SCAN+U+rVV10 without spin–orbit coupling or phonons, as the bare bands' conductivity masses, averaged over each edge's carriers at 300 K", "program": "The DFT code and BoltzTraP2 26.3.1"}, "notes": ["A carrier's mass is the harmonic mean over directions.", "The distance to the next band is the least at one k-point, among the states within 0.1 eV of the edge.", "A density-of-states mass is that of one band with both spins which would hold as many carriers.", "The moments are held in their order, which a real crystal may have lost at 300 K. Another order, even of nearly the same energy, can halve or double a heavy mass.", "These masses can depend strongly on the U, and with the same U two codes differed by a quarter in one of our tests. Real carriers in such a crystal may hop as small polarons, which are left out.", "Coordinates of k are in the reciprocal axes of the conventional cell.", "The remaining notes are on the crystal's structure and ground state.", "In our tests on oxides of divalent Mn or Ni, the gap in r²SCAN with a U was mostly too narrow, by up to 1.8 eV.", "r²SCAN+U+rVV10 can choose the wrong magnetic order, or give one to a crystal that really has none."], "caution": "Some of these results are doubtful; see the notes after them.", "structure": {"cell": {"a": 5.212, "b": 5.298, "c": 7.781, "alpha": 84.19, "beta": 76.22, "gamma": 78.66}, "sites": [["Mn", "1a", 0, 0, 0], ["H", "2i", 0.1312, 0.3205, 0.3484], ["H", "2i", 0.1525, 0.4389, 0.6504], ["H", "2i", 0.2019, 0.4496, 0.058], ["H", "2i", 0.2725, 0.8396, 0.6414], ["H", "2i", 0.4299, 0.259, 0.9465], ["H", "2i", 0.442, 0.9974, 0.7102], ["C", "2i", 0.0309, 0.5083, 0.4002], ["C", "2i", 0.2109, 0.6978, 0.3154], ["O", "2i", 0.2351, 0.2872, -0.0006], ["O", "2i", 0.2515, 0.7276, 0.1452], ["O", "2i", 0.3006, 0.8919, 0.7518], ["O", "2i", 0.3162, 0.8138, 0.4039]], "relaxed_in": "r²SCAN+U+rVV10 (U = 1.7 eV on Mn)", "starting_structure": "a measured one from the Crystallography Open Database"}, "values": {"electron_mass_mₑ": 2.6, "electron_masses_by_direction_mₑ": {"at 28° from [01−1]": 1.6, "at 7° from [011]": 2.4, "at 4° from the normal to the bc plane": 8.9}, "electron_density_of_states_mass_mₑ": 2.0, "effective_density_of_conduction_states_at_300_K_per_cm3": 6.9e+19, "conduction_bottom_at": "zone-boundary point k = (0.5, 0.5, 0.5)", "distance_to_the_next_conduction_band_of_its_spin_eV": 0.43, "distance_to_the_conduction_bottom_of_the_other_spin_eV": 0.08, "hole_mass_mₑ": 9.2, "hole_masses_by_direction_mₑ": {"along a": 4.2, "at 14° from the normal to the ac plane": 17, "at 17° from the normal to the ab plane": 36}, "hole_density_of_states_mass_mₑ": 5.7, "effective_density_of_valence_states_at_300_K_per_cm3": 3.4e+20, "valence_top_at": "Γ", "distance_to_the_next_valence_band_of_its_spin_eV": 0.17, "distance_to_the_valence_top_of_the_other_spin_eV": 1.36}, "ground_state": {"method": "r²SCAN+U+rVV10", "program": "dft", "energy_above_hull_meV_per_atom": 51, "magnetic_order": "ferromagnetic", "kind_of_order_is_decided_in_this_method": false}, "notes_on_the_results": {"notes": ["The remaining notes are on the crystal's structure and ground state.", "Its volume ends 5% smaller than in the measured structure from which it began. The calculation leaves out thermal and zero-point expansion.", "The magnetic order is undecided, since the lowest states are too close to rank with confidence."], "on_the_method": {"known_error": "We have no test on magnets or on bands as narrow as its holes', whose masses depend strongly on the functional and the U, and whose real carriers often hop as small polarons."}}, "run_times": {"this_property": ["r²SCAN+U+rVV10 single point with band energies, 5 runs (25 atoms, 196 k-points, spin-polarised): from 19 s (bands at 88 k-points) to 36 s (bands at 299 k-points) on 16 vCPUs (AMD EPYC), summing to 2.2 min.", "BoltzTraP2, band interpolation and Boltzmann transport (25 atoms, 6 bands, 493 irreducible k-points): 13 s on 4 vCPUs (AMD EPYC).", "Together these used 36 vCPU-minutes."]}}